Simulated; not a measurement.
{"formula": "IBr2", "space_group": "P-1", "property": "relaxed structure and formation energy", "method": {"name": "r²SCAN+rVV10", "program": "dft", "known_error": "On crystals of molecules or chains in our tests, it missed measured formation enthalpies by 0.07 eV per atom and volumes by 3% on average. Its competing phases and elements may have used any of our builds. Put on one zero, their energies agreed within 0.13 meV per atom in nine of ten, but about one magnetic run in fifty ended in another state."}, "notes": ["A learned potential took the relaxation's first steps, and DFT finished it. No distortion of lower symmetry was looked for, except any that an order of spins or orbitals brings, so the crystal may be unstable against one.", "The values with spin–orbit coupling rest on a further run, with no atom moved. All the others leave it out.", "The hull is built from a list of measured and predicted phases of these elements, in the same method. Most of those were relaxed by a learned potential and then loosely by DFT, which in a few left the potential's cell as it was.", "The cohesive energy is relative to free atoms, and not to free molecules.", "A label such as I1 counts that element's sites, in the structure's order.", "With spin–orbit coupling a gap in r²SCAN+rVV10 is usually too narrow, so it needn't be nearer the real one than the gap without."], "caution": "Some of these results are doubtful; see the notes after them.", "values": {"formation_energy_eV_per_atom": -0.048, "energy_above_hull_meV_per_atom": 5, "cohesive_energy_eV_per_atom": 1.52, "band_gap_eV": 1.74, "gap_is_direct": false, "least_direct_gap_eV": 1.82, "density_g_per_cm3": 4.35, "volume_Å3_per_atom": 36.5, "magnetic_order": "none", "formation_energy_with_spin_orbit_eV_per_atom": -0.049, "band_gap_with_spin_orbit_eV": 1.54, "least_direct_gap_with_spin_orbit_eV": 1.57, "dimensions_of_bonding": 0, "is_polar": false, "nearest_neighbours_Å": {"I–Br": 2.6}, "neighbours": {"I1": "3 Br (1 at 2.60, 1 at 2.86 and 1 at 2.98 Å)", "I2": "3 Br (1 at 2.60, 1 at 2.61 and 1 at 2.81 Å)", "Br1": "1 I at 2.60 Å", "Br2": "2 I at 2.81 and 2.86 Å (88° apart)", "Br3": "2 I at 2.61 and 2.98 Å (178° apart)", "Br4": "1 I at 2.60 Å"}, "lowest_mixture_of_other_formulas": [{"formula": "IBr3", "space_group": "P-1", "share_of_atoms": 0.667, "formation_energy_eV_per_atom": -0.043, "structure_is_by_analogy": true}, {"formula": "IBr", "space_group": "Cmcm", "share_of_atoms": 0.333, "formation_energy_eV_per_atom": -0.07, "structure_is_from": "the Materials Project"}], "energy_above_that_mixture_meV_per_atom": 5}, "structure": {"cell": {"a": 7.717, "b": 7.75, "c": 7.799, "alpha": 91.64, "beta": 106.91, "gamma": 99.9}, "sites": [["I", "2i", 0.0372, 0.4498, 0.2628], ["I", "2i", 0.4446, 0.7786, 0.1709], ["Br", "2i", 0.1116, 0.8754, 0.8547], ["Br", "2i", 0.22, 0.8033, 0.3927], ["Br", "2i", 0.3121, 0.3223, 0.5607], ["Br", "2i", 0.3749, 0.2673, 0.0558]], "relaxed_in": "r²SCAN+rVV10", "before_relaxation": {"source": "a guess, made by putting other elements into another crystal's structure, and relaxing or resizing it with learned potentials", "space_group": "P-1", "cell": {"a": 8.092, "b": 8.122, "c": 8.174, "alpha": 93.28, "beta": 109.19, "gamma": 97.8}, "sites": [["I", "2i", 0.0437, 0.4411, 0.2551], ["I", "2i", 0.451, 0.7679, 0.1943], ["Br", "2i", 0.11, 0.863, 0.8628], ["Br", "2i", 0.2234, 0.7838, 0.3864], ["Br", "2i", 0.3087, 0.3342, 0.5368], ["Br", "2i", 0.3569, 0.2493, 0.0052]]}}, "notes_on_the_results": {"notes": ["Through its 3 Br, each I shares corners with 2 I (I–Br–I 88 to 178°).", "The strongest bonds, judged by their lengths, form separate I₄Br₈ groups, and the shortest contact between those is I–Br at 3.21 Å.", "The formation energy is relative to solid I₂ and solid Br₂.", "Learned potentials relaxed some other structures of this formula and put them higher, and DFT didn't calculate them, so one may still be lower.", "No moments survive from a start with parallel spins.", "The band gap is indirect, from a point near k = (0.04, −0.16, 0.04) to the zone-boundary point k = (0, 0.5, −0.5). The least direct gap lies at a point near k = (0.06, 0.28, −0.14). Here k is in the reciprocal axes of the conventional cell.", "In our tests on crystals of molecules, so narrow a gap in r²SCAN+rVV10 was typically 25 to 40% narrower than HSE06's, which may itself be too narrow."]}, "run_times": {"relaxation_and_ground_state": ["The learned potential PET-MAD, first guess at the structure, which DFT may not use (12 atoms): 13 s on 4 vCPUs (AMD EPYC).", "r²SCAN+rVV10 single point (12 atoms, 3×3×3 k-mesh, spin-polarised): 13 s on 16 vCPUs (Intel Xeon).", "r²SCAN+rVV10 single point (12 atoms, 18 k-points): 14 s on 4 vCPUs (Intel Xeon).", "r²SCAN+rVV10 relaxation, 2 runs (12 atoms): 20 s (96 k-points, 2 steps) and 38 s (3×3×3 k-mesh, 16 steps) on 16 vCPUs (Intel Xeon).", "r²SCAN+rVV10 single point with band energies, 3 runs (12 atoms, 3×3×3 k-mesh): from 10 s (bands at 30 k-points) to 18 s (bands at 106 k-points) on 16 vCPUs (Intel Xeon), summing to 44 s.", "r²SCAN+rVV10+SOC single point with band energies, 2 runs (12 atoms, 18 k-points): 13 s (with a search for the band edges over many further k-points) and 14 s (bands at 15 k-points) on 16 vCPUs (Intel Xeon).", "Together these used 40 vCPU-minutes."]}}